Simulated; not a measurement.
{"formula": "Rb2MnTe2", "space_group": "Ibam", "property": "electric field gradients and quadrupole couplings", "method": {"name": "r²SCAN+rVV10", "program": "dft", "known_error": "In our tests on 74 crystals, none a known magnet or with a U, 83 quadrupole couplings lay typically 10% from the measured ones, but small ones can be far off, and in four salts with nearly degenerate d orbitals Fe's Mössbauer splittings were mostly 1.6 to 3 times too large."}, "notes": ["The gradients are for atoms at rest. Vzz is the tensor's principal value of largest size. A coupling is the size of eQVzz/h, for the isotope's tabulated quadrupole moment Q (Stone, IAEA, INDC(NDS)-0833, 2021).", "Spin–orbit coupling is left out, which can move the gradients at and beside Te. In our tests it moved some heavy elements' by next to nothing, and Bi's in Bi₂Se₃ by over half.", "The gradients are those of the magnetic state, whose order, uneven filling of the orbitals or slight distortion can give a site a gradient or an asymmetry that the structure's symmetry forbids. Where it makes a site's atoms differ, the largest is given. An NQR line leaves out the hyperfine field of that order, which would split it.", "The remaining notes are on the crystal's structure and ground state.", "Without a U, the gap in r²SCAN+rVV10 of a compound with moments on an open d shell can be several times too narrow.", "With spin–orbit coupling a gap in r²SCAN+rVV10 is usually too narrow, so it needn't be nearer the real one than the gap without.", "r²SCAN+rVV10 can choose the wrong magnetic order, or give one to a crystal that really has none."], "structure": {"cell": {"a": 7.63, "b": 14.612, "c": 6.951}, "sites": [["Rb", "8j", 0.173, 0.3558, 0], ["Mn", "4a", 0, 0, 0.25], ["Te", "8j", 0.1921, 0.105, 0]], "relaxed_in": "r²SCAN+rVV10", "starting_structure": "a measured one from the Crystallography Open Database"}, "values": {"sites": {"Rb": {"Vzz_1e21_V_per_m2": -1.53, "asymmetry": 0.15, "isotope": "87Rb", "quadrupole_coupling_size_MHz": 4.93, "highest_NQR_line_MHz": 2.47}, "Mn": {"Vzz_1e21_V_per_m2": -0.94, "asymmetry": 0.63, "Vzz_axis": "along c", "isotope": "55Mn", "quadrupole_coupling_size_MHz": 7.5, "highest_NQR_line_MHz": 2.11}, "Te": {"Vzz_1e21_V_per_m2": -10.2, "asymmetry": 0.27}}}, "ground_state": {"method": "r²SCAN+rVV10", "program": "dft", "energy_above_hull_meV_per_atom": 0, "magnetic_order": "antiferromagnetic"}, "notes_on_the_results": {"notes": ["By Löwdin's projections, Mn's d orbitals hold 5.43 electrons, and dxy + dx²−y² − (dxz + dyz)/2 − dz² is −0.01, with z along the axis of Vzz. These counts move charge from anions to cations, so they compare only between sites with like neighbours, and to about 0.03 electron. A positive imbalance makes Vzz more positive, but uneven p orbitals, which aren't counted, often outweigh it."]}, "run_times": {"this_property": ["r²SCAN+rVV10 single point with electric field gradients (10 atoms, 120 k-points, spin-polarised): 31 s on 16 vCPUs (AMD EPYC).", "r²SCAN+rVV10 single point (10 atoms, 120 k-points, spin-polarised): 48 s on 16 vCPUs (AMD EPYC).", "Together these used 21 vCPU-minutes."]}}